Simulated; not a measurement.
{"title": "Co-reactant's ligand exchange, on α-cristobalite SiO₂(101) with 4.9 single silanols per nm²: first WF₆ binds at O–H and loses F as HF; and in this step MeOH replaces the grafted group's F with OMe, releasing HF", "sort": "co-reactant's ligand exchange", "process": "Steps of this sort occur in a co-reactant's half-cycle of atomic layer deposition. These molecules and this surface are one of many combinations that were calculated for comparison, and need not be a working process.", "equation": "O–WF₅* + MeOH → O–WF₄(OMe)* + HF", "notation": "A star marks what is bound to the surface. The atoms before a grafted atom count the surface's hydrogens that its ligands have taken, and it may be bonded to more.", "surface": "α-cristobalite SiO₂(101) with 4.9 single silanols per nm², carrying the product of O–H* + WF₆ → O–WF₅* + HF. Its W atom is bonded to one O of the face's own", "molecules": ["WF₆, tungsten hexafluoride", "MeOH, methanol", "HF, hydrogen fluoride"], "series": [{"series": "on α-cristobalite SiO₂(101) with 4.9 single silanols per nm²: first MF₆ binds at O–H and loses F as HF; and in this step MeOH replaces the grafted group's F with OMe, releasing HF", "what_changes": "the central atom M", "here": "W"}, {"series": "on α-cristobalite SiO₂(101) with 4.9 single silanols per nm²: first WF₆ binds at O–H and loses F as HF; and in this step HY replaces the grafted group's F with Y, releasing HF", "what_changes": "the molecule HY", "here": "MeOH"}], "method": {"slab": "The slab was cut from the bulk crystal, with two sheets of tetrahedra. Its lowest layers are held at the bulk's places, and their cut bonds are capped with H. Its top was annealed with the learned potential PET-MAD-S 1.6, and r²SCAN+rVV10 then chose among several forms. The cell has r²SCAN+rVV10's own lattice constants. For this record DFT relaxed all but the 40 held atoms of the slab's 117 (WSi₃₂H₁₅O₆₄F₅), in a periodic cell of 12.86 by 12.86 Å at 99° (1.63 nm²) that is 25 Å high. Any DFT that went into making the slab beforehand, as for its lattice constants, was done in our DFT code, another plane-wave PAW code.", "dft": "Plane-wave PAW DFT in VASP 6.6.1, with a cutoff of 500 eV, the Γ point alone, Gaussian smearing of 0.01 eV and a dipole correction. Each gas is one molecule in a box, at the same cutoff. The PAW datasets are VASP's C_GW_new, F_GW_new, H_GW, O_GW_new, Si and W_sv_GW, whose projectors are applied in real space on slabs. Structures were converged on r²SCAN+rVV10's own forces, to 0.03 eV/Å unless a doubt says otherwise, by our optimiser, in which a learned potential only chooses the next point. Each energy is then a single point from a fresh start, with its total moment held at a whole number. Where a closed shell on a slab had orbitals that polarise easily, or a narrow gap, a start with opposed moments was tried too, and a triplet if that won, if the gap was narrow or, in r²SCAN+rVV10, if one atom had filled and empty levels close together. A molecule with a small gap was tried at other total moments. Other methods began from r²SCAN+rVV10's moments, and on a slab kept an open shell's total. The lowest state is given, and that search can miss a lower one. The values in HSE06-D3(BJ), rev-vdW-DF2 and RPBE are such single points on r²SCAN+rVV10's structures, and not those methods' own minima or saddles. RPBE has no dispersion term, so can put a state that dispersion binds, as it does a large adsorbed molecule, far too high. Short launches in RPBE start each run, seed its spins, and print the charges of r²SCAN+rVV10's orbitals, which they then hold still. Their energies and forces, of which VASP can warn, aren't used.", "search": "Paths were searched with the potential PET-MAD (PET-MAD-S 1.6, learned from r²SCAN without spin), with D3(BJ) added. From 8 choices of reacting atoms it relaxed 214 poses with the bonds half made, tried to climb from 32 of them to saddles, and drove the bonds from 20 other starts, and found 42 paths, repeats included. The choices were of these sorts: at the grafted W, with the molecule's hydrogen going straight to the F; at the grafted W, with the molecule's proton passed on by an OH bonded to one Si. A second learned potential made 183 further searches for saddles and relaxed 200 poses of the adsorbed gas. The path that is given began as the second potential's proposal. 10 of the lowest paths were then tried in DFT. The record gives one that runs downhill from the gas if there is one, and otherwise the lowest, preferring those without side reactions. Each saddle has a negative curvature in DFT, and was followed down on both sides. A lower path, or another reaction altogether, may exist. Any barrier between the gas and the path's start wasn't searched for in DFT.", "clusters": "A value “on a cluster” is the slab's in HSE06-D3(BJ), plus the named method's less HSE06-D3(BJ)'s on CH9F5O3SiW, which is cut from each structure around the reacting atoms, with H on its 4 cut bonds. A gas is its own cluster. Those runs are PySCF's, all-electron and scalar-relativistic (X2C), with density fitting and no counterpoise correction. The functionals are in x2c-TZVPPall with added diffuse functions, and the VV10 and rVV10 terms are evaluated on densities that were converged without them. Whatever the cluster leaves out, such as most of a molecule's binding by dispersion, stays the hybrid's. As a test of the cut, the change from r²SCAN+rVV10 to HSE06-D3(BJ) in the barrier differs by 0.05 eV between cluster and slab, or 6% of that value. In six other cases, ωB97M-V's values on a cluster lay a mean 0.07 eV (6%) from its values on the whole slab in our DFT code, mostly binding more, and 0.19 eV (25%) for one adsorption.", "zero_point_terms": "They are harmonic, from the vibrations of 16 atoms at and around the reacting bonds, with all the others held. Each is for r²SCAN+rVV10's own states, and needn't suit a method whose value is between others. DFT's are from central differences of 0.03 Å, which soften the turning of an X–H, so that a free H₂'s or HF's reads up to about 200i cm⁻¹. "}, "known_errors": ["This sort of step missed our check against measurements. Against 4 measured apparent activation energies, of silanes with silica's OH and of water with Al–CH₃, with zero-point terms added, r²SCAN+rVV10 was off by 0.27 eV on average (31% of their mean size), and too low in 2. On the same structures the error was 0.26 eV (30%) in HSE06-D3(BJ), 0.28 eV (33%) in rev-vdW-DF2, 0.48 eV (56%) in RPBE. Of 5 differences over 0.3 eV between those cases, r²SCAN+rVV10 had the right sign in 3, and was off by 0.45 eV (55%) on average. One reference was measured in supercritical CO₂, and one is our slope through two measured rates. No barrier of a metal precursor, or on a nitride, was checked. As a rough test of energies, one molecule's ligand exchanges in r²SCAN+rVV10 released this share of a whole cycle's measured heat, which includes the film's condensation: 72% for Al₂O₃. These checks, and any counts of repeated searches, are from calculations in our DFT code, another code. On our DFT code's structures for 81 cases, VASP's barriers and energies differed from that code's by a mean 0.016 eV in r²SCAN+rVV10 (1.4% of their mean size), by 0.009 eV or less in HSE06-D3(BJ) and RPBE (under 1%), and by 0.031 eV in rev-vdW-DF2 (3%). In the 38 quickest of 64 cases that were repeated whole, r²SCAN+rVV10's values differed by a median 0.013 eV (1%). But three of those searches ended with another path or site, and had values up to fourfold, or 1.5 eV, apart.", "In 97 random steps of this kind, searched with one potential, a second search with twice the tries found a path more than 0.1 eV lower, or one with no barrier, in 16, where barriers averaged 0.9 eV. Three slower ones hadn't ended, and neither search can find a mechanism that wasn't among its routes.", "In our DFT code, a finer k-mesh moved barriers and reaction energies by under 0.01 eV on average (under 1%), and by 0.17 eV at most.", "Energies are electronic ones, extrapolated to no smearing, with no zero-point, thermal or entropy terms and no spin–orbit coupling. They hold for this slab and coverage, and the slab's size wasn't varied for this case."], "reacting_bonds": {"site_and_mechanism": "at the grafted W, with the molecule's proton passed on by an OH bonded to one Si", "bonds_to_form": ["W112–O119", "H123–O97", "H101–F115"], "bonds_to_break": ["O119–H123", "O97–H101"], "bonds_free_to_break_or_stay": ["W112–F115"]}, "outcome": "One saddle was found on the path.", "values": [{"quantity": "barrier", "definition": "The energy of the saddle less that of the adsorbed complex. The path itself starts 0.28 eV above the latter, and no barrier between those two was calculated.", "eV": {"r²SCAN+rVV10": 0.85, "HSE06-D3(BJ)": 1.12, "rev-vdW-DF2": 0.96, "RPBE": 1.55, "ωB97M-V on a cluster": 1.11}, "agreement": "The slab's 3 methods with dispersion span 0.27 eV, or 32% of r²SCAN+rVV10's value.", "zero_point_term_to_add_eV": {"r²SCAN+rVV10": -0.1}}, {"quantity": "saddle's energy from the gas", "definition": "The energy of the saddle less that of the reactants apart. It's negative where the saddle lies below the gas's level.", "eV": {"r²SCAN+rVV10": 0.01, "HSE06-D3(BJ)": 0.29, "rev-vdW-DF2": 0.16, "RPBE": 1.14, "ωB97M-V on a cluster": 0.28}, "agreement": "The slab's 3 methods with dispersion agree on the sign, and span 0.28 eV.", "zero_point_term_to_add_eV": {"r²SCAN+rVV10": -0.04}}, {"quantity": "reverse barrier", "definition": "The energy of the saddle less that of the path's end.", "eV": {"r²SCAN+rVV10": 0.71, "HSE06-D3(BJ)": 0.95, "rev-vdW-DF2": 0.82, "RPBE": 1.23, "ωB97M-V on a cluster": 0.89}, "agreement": "The slab's 3 methods with dispersion span 0.24 eV, or 34% of r²SCAN+rVV10's value.", "zero_point_term_to_add_eV": {"r²SCAN+rVV10": -0.06}}, {"quantity": "adsorption energy", "definition": "The energy of the adsorbed complex less that of the reactants apart. It's negative where the gas binds, before it reacts. Only places near the reacting sites were searched.", "eV": {"r²SCAN+rVV10": -0.84, "HSE06-D3(BJ)": -0.84, "rev-vdW-DF2": -0.8, "RPBE": -0.42, "ωB97M-V on a cluster": -0.83}, "agreement": "The slab's 3 methods with dispersion agree on the sign, and span 0.04 eV, or 5% of r²SCAN+rVV10's value. RPBE, without dispersion, has the same sign as r²SCAN+rVV10.", "zero_point_term_to_add_eV": {"r²SCAN+rVV10": 0.07}}, {"quantity": "reaction energy", "definition": "The energy of the products apart less that of the reactants apart. It's negative where the step releases energy. The surface after was relaxed from this path's end, and may not be in its lowest form.", "eV": {"r²SCAN+rVV10": -0.23, "HSE06-D3(BJ)": -0.28, "rev-vdW-DF2": -0.25, "RPBE": 0.02, "ωB97M-V on a cluster": -0.23}, "agreement": "The slab's 3 methods with dispersion agree on the sign, and span 0.05 eV, or 22% of r²SCAN+rVV10's value.", "zero_point_term_to_add_eV": {"r²SCAN+rVV10": -0.05}}, {"quantity": "reaction energy before anything leaves", "definition": "The energy of the path's end less that of the reactants apart.", "eV": {"r²SCAN+rVV10": -0.7, "HSE06-D3(BJ)": -0.66, "rev-vdW-DF2": -0.66, "RPBE": -0.09, "ωB97M-V on a cluster": -0.61}, "agreement": "The slab's 3 methods with dispersion agree on the sign, and span 0.04 eV, or 6% of r²SCAN+rVV10's value. RPBE, without dispersion, has the same sign as r²SCAN+rVV10.", "zero_point_term_to_add_eV": {"r²SCAN+rVV10": 0.02}}, {"quantity": "desorption energy of what leaves", "definition": "The energy of the products apart less that of the path's end. It includes the surface's relaxation afterwards, and no barrier to it was searched for.", "eV": {"r²SCAN+rVV10": 0.47, "HSE06-D3(BJ)": 0.38, "rev-vdW-DF2": 0.41, "RPBE": 0.11, "ωB97M-V on a cluster": 0.38}, "agreement": "The slab's 3 methods with dispersion agree on the sign, and span 0.09 eV, or 19% of r²SCAN+rVV10's value. RPBE, without dispersion, has the same sign as r²SCAN+rVV10.", "zero_point_term_to_add_eV": {"r²SCAN+rVV10": -0.07}}], "rate_constants": {"about": "log₁₀ of rates in s⁻¹ over one saddle at one site, by harmonic transition-state theory. Each takes its method's energies, and r²SCAN+rVV10's quantum vibrations of the atoms that the zero-point terms cover, with those under 50 cm⁻¹ raised to that. The spread is that of the methods with dispersion. It isn't the whole error, since tunnelling, other paths, anharmonic motion and the other atoms' entropy are left out. None is given where a barrier is too low for the theory, or from a molecule that the method binds by under 3kT. They haven't been checked against measurements, and aren't rates of growth or etching.", "tables": [{"of": "From the gas over the saddle. It's for a free site and an ideal gas at 1 Torr, and holds while adsorbed molecules mostly desorb again. None is given where they would mostly fill the site.", "rates": [{"celsius": 100, "log10_per_second": {"r²SCAN+rVV10": 0.2, "HSE06-D3(BJ)": -3.6, "rev-vdW-DF2": -1.8, "RPBE": -15.0, "ωB97M-V on a cluster": -3.5}, "spread_in_decades": 3.8}, {"celsius": 200, "log10_per_second": {"r²SCAN+rVV10": 0.0, "HSE06-D3(BJ)": -2.9, "rev-vdW-DF2": -1.6, "RPBE": -12.0, "ωB97M-V on a cluster": -2.9}, "spread_in_decades": 2.9}, {"celsius": 300, "log10_per_second": {"r²SCAN+rVV10": -0.1, "HSE06-D3(BJ)": -2.5, "rev-vdW-DF2": -1.4, "RPBE": -10.0, "ωB97M-V on a cluster": -2.5}, "spread_in_decades": 2.4}, {"celsius": 400, "log10_per_second": {"r²SCAN+rVV10": -0.1, "HSE06-D3(BJ)": -2.2, "rev-vdW-DF2": -1.2, "RPBE": -8.6, "ωB97M-V on a cluster": -2.2}, "spread_in_decades": 2.1}]}, {"of": "From the adsorbed complex over the saddle. The molecule can desorb instead, so this doesn't rank gases by how readily they react.", "rates": [{"celsius": 100, "log10_per_second": {"r²SCAN+rVV10": 0.5, "HSE06-D3(BJ)": -3.2, "rev-vdW-DF2": -0.9, "RPBE": -9.0, "ωB97M-V on a cluster": -3.0}, "spread_in_decades": 3.7}, {"celsius": 200, "log10_per_second": {"r²SCAN+rVV10": 2.5, "HSE06-D3(BJ)": -0.4, "rev-vdW-DF2": 1.4, "RPBE": -5.0, "ωB97M-V on a cluster": -0.3}, "spread_in_decades": 2.9}, {"celsius": 300, "log10_per_second": {"r²SCAN+rVV10": 3.8, "HSE06-D3(BJ)": 1.4, "rev-vdW-DF2": 2.9, "RPBE": -2.4, "ωB97M-V on a cluster": 1.5}, "spread_in_decades": 2.4}, {"celsius": 400, "log10_per_second": {"r²SCAN+rVV10": 4.7, "HSE06-D3(BJ)": 2.7, "rev-vdW-DF2": 3.9, "RPBE": -0.5, "ωB97M-V on a cluster": 2.7}, "spread_in_decades": 2.0}]}, {"of": "Backwards from the path's end over the saddle. The molecule can desorb instead, so this doesn't rank gases by how readily they react.", "rates": [{"celsius": 100, "log10_per_second": {"r²SCAN+rVV10": 2.2, "HSE06-D3(BJ)": -1.0, "rev-vdW-DF2": 0.7, "RPBE": null, "ωB97M-V on a cluster": -0.3}, "spread_in_decades": 3.2}, {"celsius": 200, "log10_per_second": {"r²SCAN+rVV10": 3.9, "HSE06-D3(BJ)": 1.4, "rev-vdW-DF2": 2.7, "RPBE": null, "ωB97M-V on a cluster": 1.9}, "spread_in_decades": 2.5}, {"celsius": 300, "log10_per_second": {"r²SCAN+rVV10": 5.0, "HSE06-D3(BJ)": 2.9, "rev-vdW-DF2": 4.0, "RPBE": null, "ωB97M-V on a cluster": 3.4}, "spread_in_decades": 2.1}, {"celsius": 400, "log10_per_second": {"r²SCAN+rVV10": 5.8, "HSE06-D3(BJ)": 4.0, "rev-vdW-DF2": 4.9, "RPBE": null, "ωB97M-V on a cluster": 4.4}, "spread_in_decades": 1.8}]}]}, "notes": ["A separate search over sites and conformers found no product of this equation alone that lies more than 0.05 eV below this path's.", "HSE06-D3(BJ)'s exact exchange is on VASP's coarser grid (PRECFOCK = Fast). "], "states": {"about": "All of these are r²SCAN+rVV10's, unless a key names another method. An atom's number is its place in the cell, and a bonded neighbour is any atom within about 1.3 times the sum of the covalent radii, which at a saddle can be a mere contact. Energies count from the surface before the step, with any arriving gas far away. An imaginary wavenumber is from DFT's curvature along a direction that the optimiser's model gave, so its size is roughly a lower limit. Stiff vibrations are the harmonic ones above 1300 cm⁻¹, of the atoms around the reacting bonds alone. A slab's gap and edges are those of the whole thin slab at its k-points, surface states and underside included, so they aren't the material's own. Where a molecule has no bound empty level, its LUMO is a state of its box. The dipole is the whole cell's, and is positive where its positive end is on top. Bader's charges are from VASP's smooth valence density, in basins that critic2 found, and in tests lay up to 0.23 e from those of our DFT code (about 6% of Si's, and 10% of H's). ", "in_order": [{"state": "the surface before the step", "is": "a minimum", "lengths_Å": {"H101–F115": 3.93, "O97–H101": 0.97, "W112–F115": 1.86}, "stiff_vibrations_per_cm": [3752], "bonded_neighbours_Å": {"O97": "H101 0.97, Si73 1.62", "H101": "O97 0.97", "W112": "O105 1.83, F114 1.84, F116 1.84, F113 1.85, F115 1.86, F117 1.87", "F115": "W112 1.86"}, "bader_charges_e": {"O97": -1.49, "H101": 0.7, "W112": 3.39, "F115": -0.61}, "gap_eV": {"r²SCAN+rVV10": 3.35, "HSE06-D3(BJ)": 4.51}, "band_edges_from_the_vacuum_eV": {"r²SCAN+rVV10": {"highest_filled": -8.51, "lowest_empty": -5.16}, "HSE06-D3(BJ)": {"highest_filled": -9.41, "lowest_empty": -4.9}}, "dipole_e_Å": -0.3}, {"state": "the arriving gas", "is": "a molecule of CH₄O", "lengths_Å": {"O119–H123": 0.96}, "stiff_vibrations_per_cm": [1370, 1464, 1486, 1502, 2982, 3036, 3113, 3803], "bonded_neighbours_Å": {"O119": "H123 0.96, C118 1.42", "H123": "O119 0.96"}, "bader_charges_e": {"O119": -1.17, "H123": 0.61}, "homo_lumo_gap_eV": {"r²SCAN+rVV10": 6.37, "HSE06-D3(BJ)": 7.05}}, {"state": "the adsorbed complex", "is": "a minimum off the path, the lowest that was found with the gas whole, which may lie at another site", "energy_eV": -0.84, "lengths_Å": {"O119–H123": 0.98, "O119–H110": 1.72, "O119–H101": 1.79}, "bonded_neighbours_Å": {"H101": "O97 0.98", "H110": "O107 0.98", "O119": "H123 0.98, C118 1.43", "H123": "O119 0.98"}, "bader_charges_e": {"H101": 0.69, "H110": 0.7, "O119": -1.2, "H123": 0.65, "sum over the atoms from the gas": 0.04}, "gap_eV": {"r²SCAN+rVV10": 2.85, "HSE06-D3(BJ)": 4.03}, "dipole_e_Å": -0.04}, {"state": "the path's start", "is": "a minimum", "energy_eV": -0.56, "lengths_Å": {"W112–O119": 2.17, "H123–O97": 1.67, "H101–F115": 1.77, "O119–H123": 0.99, "O97–H101": 0.98, "W112–F115": 1.95}}, {"state": "the saddle", "is": "a saddle", "energy_eV": 0.01, "lengths_Å": {"W112–O119": 1.99, "H123–O97": 1.06, "H101–F115": 1.19, "O119–H123": 1.44, "O97–H101": 1.15, "W112–F115": 2.15}, "angles_deg": {"H123–O119–W112": 123, "F115–W112–O119": 71, "O119–H123–O97": 149, "H101–O97–H123": 88, "O97–H101–F115": 161, "W112–F115–H101": 120}, "imaginary_wavenumber_per_cm": 449, "bonded_neighbours_Å": {"O97": "H123 1.06, H101 1.15, Si73 1.66", "H101": "O97 1.15, F115 1.19", "W112": "O105 1.85, O119 1.99, F113 1.85, F116 1.86, F114 1.87, F117 1.93, F115 2.15", "F115": "H101 1.19, W112 2.15", "O119": "C118 1.43, W112 1.99", "H123": "O97 1.06"}, "bader_charges_e": {"O97": -1.47, "H101": 0.7, "W112": 3.33, "F115": -0.72, "O119": -1.13, "H123": 0.7}, "gap_eV": {"r²SCAN+rVV10": 3.66, "HSE06-D3(BJ)": 4.82}, "dipole_e_Å": -0.52}, {"state": "the path's end", "is": "a minimum", "energy_eV": -0.7, "lengths_Å": {"W112–O119": 1.84, "H123–O97": 0.97, "H101–F115": 0.96, "O119–H123": 2.26, "O97–H101": 1.62, "W112–F115": 3.7}, "stiff_vibrations_per_cm": [1451, 1465, 1475, 3020, 3114, 3117, 3311, 3714], "bonded_neighbours_Å": {"O97": "H123 0.97, Si73 1.65", "H101": "F115 0.96", "W112": "O119 1.84, O105 1.87, F117 1.86, F116 1.86, F114 1.87, F113 1.87", "F115": "H101 0.96", "O119": "C118 1.42, W112 1.84", "H123": "O97 0.97"}, "bader_charges_e": {"O97": -1.48, "H101": 0.76, "W112": 3.32, "F115": -0.79, "O119": -1.07, "H123": 0.69}, "gap_eV": {"r²SCAN+rVV10": 4.11, "HSE06-D3(BJ)": 5.28}, "dipole_e_Å": -0.31}, {"state": "the surface after the step", "is": "a minimum", "lengths_Å": {"W112–O119": 1.81, "H123–O97": 0.97, "O119–H123": 3.15}, "stiff_vibrations_per_cm": [1457, 1468, 1475, 3020, 3114, 3119, 3701], "bonded_neighbours_Å": {"O97": "H123 0.97, Si73 1.63", "W112": "O119 1.81, O105 1.85, F114 1.85, F113 1.87, F116 1.89, F117 1.89", "O119": "C118 1.41, W112 1.81", "H123": "O97 0.97"}, "bader_charges_e": {"O97": -1.48, "W112": 3.32, "O119": -1.06, "H123": 0.67}, "gap_eV": {"r²SCAN+rVV10": 3.85, "HSE06-D3(BJ)": 5.02}, "band_edges_from_the_vacuum_eV": {"r²SCAN+rVV10": {"highest_filled": -8.11, "lowest_empty": -4.26}, "HSE06-D3(BJ)": {"highest_filled": -9.02, "lowest_empty": -4.0}}, "dipole_e_Å": 0.01}, {"state": "the leaving gas", "is": "a molecule of HF", "lengths_Å": {"H101–F115": 0.92}, "stiff_vibrations_per_cm": [4051], "bonded_neighbours_Å": {"H101": "F115 0.92", "F115": "H101 0.92"}, "bader_charges_e": {"H101": 0.75, "F115": -0.75}, "homo_lumo_gap_eV": {"r²SCAN+rVV10": 9.72, "HSE06-D3(BJ)": 10.73}}]}, "structures": {"about": "Positions in Å of the reacting groups and the atoms that hold them, with the vacuum along +z. The slab is periodic in its plane, so two bonded atoms may be printed a cell apart. The minima and saddles are r²SCAN+rVV10's.", "the path's start": "Si73 4.89 7.37 12.37; O97 4.85 7.94 13.90; H101 4.07 8.46 14.14; O105 5.03 11.78 14.32; W112 4.57 11.27 16.03; F113 4.11 10.43 17.61; F114 6.25 11.60 16.77; F115 3.58 9.83 15.16; F116 4.49 13.03 16.64; F117 2.75 11.84 15.86; C118 6.85 9.06 16.66; O119 5.86 9.56 15.73; H120 7.78 9.61 16.54; H121 6.46 9.18 17.67; H122 7.01 8.01 16.43; H123 5.61 8.87 15.06", "the saddle": "Si73 4.88 7.38 12.37; O97 4.79 7.98 13.92; H101 3.99 8.73 14.30; O105 5.06 11.67 14.28; W112 4.72 11.01 15.98; F113 4.12 10.14 17.50; F114 6.46 11.39 16.55; F115 3.49 9.62 14.89; F116 4.63 12.63 16.90; F117 2.91 11.64 15.76; C118 6.72 8.83 16.59; O119 5.75 9.34 15.67; H120 7.67 9.34 16.47; H121 6.35 8.94 17.61; H122 6.85 7.77 16.36; H123 5.48 8.43 14.58", "the path's end": "Si73 4.88 7.44 12.35; O97 4.92 8.10 13.86; H101 3.69 8.83 14.63; O105 5.00 11.63 14.22; W112 5.73 11.60 15.94; F113 6.48 11.62 17.65; F114 7.44 11.80 15.22; F115 2.99 9.25 15.12; F116 5.70 13.45 16.11; F117 4.03 11.59 16.68; C118 6.42 8.77 16.91; O119 5.92 9.77 16.03; H120 7.37 8.41 16.51; H121 6.56 9.21 17.90; H122 5.69 7.96 16.95; H123 5.75 8.47 14.19"}, "run_times": ["search for the lowest product with the learned potential PET-MAD and D3(BJ), 2 runs (119 to 123 atoms): 458 to 462 s each on 16 vCPUs (Intel Xeon).", "first guesses at the step's saddles with the learned potential PET-MAD and D3(BJ), 2 runs (119 to 123 atoms): 467 to 653 s each on 16 vCPUs (AMD EPYC).", "relaxations with a learned potential, and not DFT, 3 runs (117 to 123 atoms): 24 to 53 s each on one shared H100.", "checks of the proposed structures with the learned potential PET-MAD and D3(BJ), 3 runs (119 to 123 atoms): 49 to 1,408 s each on 8 vCPUs (AMD EPYC, Intel Xeon).", "search for the step's paths with the learned potential PET-MAD and D3(BJ) (123 atoms): 6,426 s on 16 vCPUs (AMD EPYC).", "searches for saddles and their ends with a learned potential, and not DFT, 3 runs (123 atoms): 52 to 315 s each on one shared H100.", "single points of a molecule or a capped cluster in HSE06-D3(BJ), ωB97M-V, r²SCAN+rVV10, in a triple-zeta basis, in PySCF, 3 runs (2 to 14 atoms): 6 to 189 s each on 8 vCPUs (Intel Xeon).", "single points of a molecule or a capped cluster in HSE06-D3(BJ), ωB97M-V, r²SCAN+rVV10, in a triple-zeta basis, in PySCF, 4 runs (18 to 20 atoms): 184 to 284 s each on 16 vCPUs (Intel Xeon)."]}